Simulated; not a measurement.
{"reaction": "HfCp2(OH)2 → HfCp2(OH) + OH", "what": "Loss of OH from bis(cyclopentadienyl)dihydroxohafnium as a radical, in the gas", "ligands": {"Cp": "cyclopentadienyl", "OH": "hydroxo"}, "about": "Each species is calculated as one uncharged molecule in vacuum, in its lowest form found, whatever its form in a real solid, liquid or vapour. Molecules are chosen to fill series, and some have never been made.", "series": ["Loss of OH from MCp2(OH)2 as a radical, in the gas", "Loss of X from HfCp2X2 as a radical, in the gas", "Loss of OH from Hf(OH)2Z2 as a radical, in the gas", "Loss of OH from Hf(OH)ₙCp₄₋ₙ as a radical, in the gas"], "method": {"program": "The DFT code, in Gaussian basis sets, with all electrons and scalar relativity (X2C).", "structures": "Shapes, conformers and spins were searched with the learned potential OrbMol-v2. The lowest few of each spin were then relaxed in PBE0-D3(BJ), which also gave the harmonic vibrations. That used x2c-TZVPPall on C and H, and the energies' basis on other atoms.", "energies": "Single points on those structures, each with a search for lower electronic states, in x2c-TZVPPall (quadruple zeta from K on) with added diffuse functions, and with no counterpoise correction. Open shells are unrestricted, and so is a singlet where that lowers it. Each species has the spin that is lowest in ωB97M-V, which is the main method. ωB97M(2) is a double hybrid. Its second-order term can fail badly for a partly filled d shell, above all in the first row.", "CCSD(T)": "On restricted Hartree–Fock orbitals, in x2c-TZVPPall, plus MP2's change on going to x2c-QZVPPall with added diffuse functions. Hf to Hg instead have cc-pwCVTZ-PP and cc-pwCVQZ-PP, with core potentials. The valence is correlated, with any shells just under it, and the rest is frozen. It isn't extrapolated to a complete basis.", "thermal_terms": "An ideal gas at 1 bar, of rigid rotors with PBE0-D3(BJ)'s unscaled harmonic vibrations. The entropy of modes under about 100 cm⁻¹ is damped by Grimme's formula. Only one conformer counts, so entropies and free energies of floppy molecules are rough. All the methods share these terms, and the spin–orbit shift.", "charges_and_bond_orders": "Intrinsic charges and spin populations come from the DFT code's own form of intrinsic atomic orbitals, and bond orders are Wiberg–Mayer indices in similar orbitals.", "spin_orbit_coupling": "Its shift is that of self-consistent two-component PBE0, in a triple-zeta basis with spin–orbit core potentials on heavy atoms. A light degenerate radical has its first-order lowering instead, and a free F, Cl or Br atom has its hydride's shift plus that lowering (an atom's from the DFT code's built-in PBE atom)."}, "check_against_measurements": "This reaction counts as unchecked, as the check had too few cases like it. On 30 measured transition metals' bond enthalpies (nearly all to F, Cl or methyl, and none of them to Zr or Hf), ωB97M-V is off by a mean of 18 kJ/mol (4.8%), and passes the marks that were set beforehand.", "check_of_the_search": "Of 139 random reactions that were searched again, with 2.5 times the effort and other random starts, 0 of 263 species and 2 of 32 saddles came out over 4 kJ/mol lower. The largest fall in a barrier was 41 kJ/mol (13%). The reaction enthalpies moved by a mean of 0.1 kJ/mol (0.04%). That leaves out 1 whose repeat hadn't ended.", "products_less_reactants": {"enthalpy_at_298_K_kJ_per_mol": {"ωB97M-V": 469.7, "PBE0-D3(BJ)": 451.1, "r²SCAN-D4": 458.5, "ωB97M(2)": 471.4, "CCSD(T)": 473.8}, "agreement": "The 5 values agree on its sign. They span 23 kJ/mol, or 5% of ωB97M-V's.", "its_parts_kJ_per_mol": {"ωB97M-V electronic energy": 480.8, "spin–orbit shift": -0.9, "PBE0-D3(BJ) zero-point energy": -14.9, "heating to 298 K": 4.7}, "PBE0-D3(BJ)_entropy_at_298_K_J_per_mol_K": 174, "ωB97M-V_Gibbs_energy_at_1_bar_kJ_per_mol": {"298 K": 418, "500 K": 383, "700 K": 350}, "D3(BJ)_dispersion's_part_of_PBE0's_value_kJ_per_mol": 9.0}, "the_broken_bond_in_PBE0-D3(BJ)": {"ligand": "OH", "distances_Å": {"Hf–O": 1.981}, "bond_order": 0.93, "relaxed_force_constant_N_per_m": 281, "ligand's_intrinsic_charge_e": -0.42, "ligand's_Bader_charge_e": -0.68, "electronic_energy_to_part_the_unrelaxed_fragments_kJ_per_mol": 507, "their_relaxation_afterwards_kJ_per_mol": {"the rest": -45, "the ligand": -1}}, "ceilings_on_the_rate": {"method": "A rough ceiling, as no path was searched: the equilibrium constant, times the rate at which the two products would rejoin if every collision of hard spheres 5 Å across did so, and at most kT/h. A barrier to rejoining, a change of spin or the need to line up makes the real rate lower, perhaps by powers of ten. It's the forward rate alone, in the high-pressure limit, so a small molecule at a reactor's pressure can be far slower, and a surface far faster. The rates aren't checked against measurements, and an error of 10 kJ/mol changes one 8-fold at 300 °C. The methods share their entropies, whose error can be tenfold too, and isn't in the spread.", "200 °C": {"log10_of_the_rate_per_s": {"ωB97M-V": -32.9, "PBE0-D3(BJ)": -30.8, "r²SCAN-D4": -31.6, "ωB97M(2)": -33.0, "CCSD(T)": -33.3}, "spread_across_methods_in_powers_of_ten": 2.5, "in_ωB97M-V": {"set_by": "the products' parting", "ΔH_kJ_per_mol": 469, "log10_of_the_prefactor_of_exp(−ΔH/RT)_per_s": 18.9}}, "300 °C": {"log10_of_the_rate_per_s": {"ωB97M-V": -23.9, "PBE0-D3(BJ)": -22.2, "r²SCAN-D4": -22.9, "ωB97M(2)": -24.0, "CCSD(T)": -24.3}, "spread_across_methods_in_powers_of_ten": 2.1, "in_ωB97M-V": {"set_by": "the products' parting", "ΔH_kJ_per_mol": 469, "log10_of_the_prefactor_of_exp(−ΔH/RT)_per_s": 18.8}}, "400 °C": {"log10_of_the_rate_per_s": {"ωB97M-V": -17.6, "PBE0-D3(BJ)": -16.1, "r²SCAN-D4": -16.7, "ωB97M(2)": -17.7, "CCSD(T)": -17.9}, "spread_across_methods_in_powers_of_ten": 1.8, "in_ωB97M-V": {"set_by": "the products' parting", "ΔH_kJ_per_mol": 468, "log10_of_the_prefactor_of_exp(−ΔH/RT)_per_s": 18.7}}}, "species": [{"species": "HfCp2(OH)2", "name": "bis(cyclopentadienyl)dihydroxohafnium", "formula": "C10H12HfO2", "spin": "singlet", "starts_relaxed": {"by the learned potential": 32, "by DFT, until clearly higher": 2}, "in_PBE0-D3(BJ)": {"bonds_to_the_centre": [{"ligand": "Cp", "count": 2, "binds": "by 5 of its 5 possible donor atoms", "distances_Å": {"Hf–C": [2.516, 2.524, 2.533, 2.535, 2.543]}, "sum_of_those_bonds'_orders": 1.14, "ligand's_intrinsic_charge_e": -0.31}, {"ligand": "OH", "count": 2, "distances_Å": {"Hf–O": 1.981}, "bond_order": 0.93, "relaxed_force_constant_N_per_m": 281, "ligand's_intrinsic_charge_e": -0.42}], "angles_degrees": {"Cp–Hf–Cp": [130], "Cp–Hf–O": [103, 104, 108], "O–Hf–O": [102]}, "centre's_charge_e": {"intrinsic": 1.46, "Bader": 2.42}, "dipole_moment_D": 1.17, "highest_filled_level_eV": -6.63, "orbital_gap_eV": 6.38, "zero_point_energy_kJ_per_mol": 512.7, "entropy_at_298_K_J_per_mol_K": 475, "strongest_harmonic_infrared_bands_[cm⁻¹,km/mol]": [[344, 71], [545, 251], [555, 252], [818, 292], [3957, 122]], "atoms_Å": "Hf 0.000 0.000 0.000; C -1.939 1.262 -1.008; C -2.421 0.660 0.181; C -2.435 -0.733 -0.015; C -1.933 -0.999 -1.301; C -1.635 0.238 -1.920; H -1.823 2.320 -1.181; H -2.738 1.177 1.074; H -2.697 -1.472 0.723; H -1.794 -1.978 -1.734; H -1.219 0.372 -2.906; C 2.023 0.827 1.286; C 0.892 1.369 1.940; C 0.277 2.275 1.060; C 1.025 2.293 -0.143; C 2.112 1.413 0.012; H 2.698 0.087 1.689; H 0.542 1.111 2.927; H -0.612 2.853 1.264; H 0.810 2.886 -1.018; H 2.834 1.162 -0.748; O 1.158 -0.829 -1.378; H 0.844 -1.487 -1.994; O -0.101 -1.436 1.360; H 0.610 -1.627 1.967"}}, {"species": "HfCp2(OH)", "name": "bis(cyclopentadienyl)(hydroxo)hafnium", "formula": "C10H11HfO", "spin": "doublet", "⟨S²⟩_in_ωB97M-V": 0.752, "starts_relaxed": {"by the learned potential": 32, "by DFT, until clearly higher": 1}, "in_PBE0-D3(BJ)": {"bonds_to_the_centre": [{"ligand": "Cp", "count": 1, "binds": "by 5 of its 5 possible donor atoms", "distances_Å": {"Hf–C": [2.458, 2.466, 2.475, 2.5, 2.508]}, "sum_of_those_bonds'_orders": 1.3, "ligand's_intrinsic_charge_e": -0.35}, {"ligand": "Cp", "count": 1, "binds": "by 5 of its 5 possible donor atoms", "distances_Å": {"Hf–C": [2.455, 2.472, 2.495, 2.501, 2.504]}, "sum_of_those_bonds'_orders": 1.28, "ligand's_intrinsic_charge_e": -0.34}, {"ligand": "OH", "count": 1, "distances_Å": {"Hf–O": 1.965}, "bond_order": 0.99, "relaxed_force_constant_N_per_m": 287, "ligand's_intrinsic_charge_e": -0.4}], "angles_degrees": {"Cp–Hf–Cp": [136], "Cp–Hf–O": [111, 113]}, "centre's_charge_e": {"intrinsic": 1.09, "Bader": 1.93}, "centre's_intrinsic_spin_population": 0.92, "dipole_moment_D": 1.26, "highest_filled_level_eV": -4.02, "orbital_gap_eV": 3.0, "zero_point_energy_kJ_per_mol": 475.3, "entropy_at_298_K_J_per_mol_K": 465, "strongest_harmonic_infrared_bands_[cm⁻¹,km/mol]": [[397, 58], [436, 211], [792, 114], [816, 91], [3980, 87]], "atoms_Å": "Hf 0.000 0.000 0.000; C 2.270 1.062 0.115; C 1.722 1.143 1.405; C 0.572 1.970 1.353; C 0.443 2.426 0.018; C 1.472 1.841 -0.756; H 3.128 0.476 -0.176; H 2.086 0.629 2.282; H -0.040 2.262 2.191; H -0.322 3.092 -0.347; H 1.649 1.997 -1.808; C -2.329 -0.894 -0.014; C -1.670 -1.427 -1.135; C -1.354 -0.361 -2.016; C -1.870 0.827 -1.441; C -2.445 0.504 -0.196; H -2.663 -1.449 0.849; H -1.386 -2.460 -1.265; H -0.886 -0.450 -2.984; H -1.806 1.813 -1.873; H -2.911 1.195 0.490; O 0.725 -1.714 0.631; H 1.547 -1.919 1.069"}}, {"species": "OH", "name": "hydroxyl radical", "formula": "HO", "smiles": "[OH]", "spin": "doublet", "⟨S²⟩_in_ωB97M-V": 0.753}], "run_times": ["search over shapes, conformers and spins, with the learned potential OrbMol-v2, 3 runs (2 to 25 atoms): 14 to 215 s each on 4 vCPUs (AMD EPYC, Intel Xeon).", "PBE0-D3(BJ) relaxations and vibrations, in the DFT code, 2 runs (23 to 25 atoms): 536 to 631 s each on 16 vCPUs (AMD EPYC).", "single points in four functionals, with PBE0's charges and bond orders, in the DFT code, 2 runs (23 to 25 atoms): 222 to 439 s each on 16 vCPUs (AMD EPYC).", "PBE0-D3(BJ) relaxations and vibrations, in the DFT code (2 atoms): 5 s on 4 vCPUs (AMD EPYC).", "single points in four functionals, with PBE0's charges and bond orders, in the DFT code (2 atoms): 8 s on 4 vCPUs (AMD EPYC).", "PBE0 single points without and with spin–orbit coupling, in the DFT code, 2 runs (23 to 25 atoms): 38 to 208 s each on 8 vCPUs (AMD EPYC).", "CCSD(T) in a triple-zeta basis, and MP2 in a quadruple-zeta one, in the DFT code, 2 runs (23 to 25 atoms): 54 to 133 s each on one H200.", "PBE0 single points without and with spin–orbit coupling, in the DFT code (2 atoms): 4 s on 4 vCPUs (AMD EPYC).", "CCSD(T) in a triple-zeta basis, and MP2 in a quadruple-zeta one, in the DFT code (2 atoms): 3 s on 4 vCPUs (AMD EPYC).", "PBE0-D3(BJ) single points of the two unrelaxed fragments, in the DFT code (23 atoms): 43 s on 8 vCPUs (AMD EPYC)."]}